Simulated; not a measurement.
{"formula": "ZrSi", "space_group": "Pnma", "property": "relaxed structure and formation energy", "method": {"name": "r²SCAN", "program": "dft", "known_error": "On alloys and other crystals with few anions or none in our tests, it missed measured formation enthalpies by 0.05 eV per atom and volumes by 1.5% on average."}, "notes": ["A learned potential took the relaxation's first steps, and DFT finished it. No distortion of lower symmetry was looked for, except any that an order of spins or orbitals brings, so the crystal may be unstable against one.", "The hull is built from a list of measured and predicted phases of these elements, in the same method. Most of those were relaxed by a learned potential and then loosely by DFT, which in a few left the potential's cell as it was.", "In our tests the cohesive energies of 22 transition metals missed by 0.4 eV per atom on average, and a compound carries its elements' errors in proportion.", "The states at the Fermi level are averaged over about 0.1 eV.", "The formation energy is relative to ω-Zr (lower in r²SCAN than its usual form) and diamond Si."], "values": {"formation_energy_eV_per_atom": -0.98, "energy_above_hull_meV_per_atom": 0, "cohesive_energy_eV_per_atom": 6.16, "band_gap_eV": 0.0, "states_at_fermi_level_per_eV_per_atom": 0.22, "unenhanced_sommerfeld_coefficient_mJ_per_K2_per_mol_of_atoms": 0.53, "density_g_per_cm3": 5.61, "volume_Å3_per_atom": 17.66, "magnetic_order": "none", "dimensions_of_bonding": 3, "is_polar": false, "nearest_neighbours_Å": {"Si–Si": 2.47, "Zr–Si": 2.74}, "neighbours": {"Zr": "7 Si at 2.74 to 2.93 Å and 6 Zr (2 at 3.38 and 4 at 3.43 Å)", "Si": "2 Si at 2.47 Å (101° apart) and 7 Zr at 2.74 to 2.93 Å"}, "lowest_mixture_of_other_formulas": [{"formula": "Zr5Si4", "space_group": "P4_12_12", "share_of_atoms": 0.75, "formation_energy_eV_per_atom": -0.951, "structure_is_from": "the Materials Project"}, {"formula": "ZrSi2", "space_group": "Cmcm", "share_of_atoms": 0.25, "formation_energy_eV_per_atom": -0.658, "structure_is_from": "the Materials Project"}], "energy_above_that_mixture_meV_per_atom": -102}, "measured": ["Measured: band gap 0 eV (B27, metallic, no gap).", "Measured: density 5.65 g/cm³ (FeB type, x-ray).", "Measured: density 5.69 g/cm³ (B27, calculated from X-ray cell).", "Measured: density 5.56 g/cm³ (B27 orthorhombic).", "Measured: formation enthalpy -37 kcal/mol (FeB type, 298 K).", "Measured: formation enthalpy -35.3 kcal/mol (B27, 298 K).", "Measured: formation enthalpy -37 kcal/mol, or -0.802 eV/atom (FeB type, 298 K).", "Measured: volume 17.41 Å³/atom (diffraction)."], "structure": {"cell": {"a": 7.006, "b": 3.793, "c": 5.317}, "sites": [["Zr", "4c", 0.1755, 0.25, 0.125], ["Si", "4c", 0.0427, 0.25, 0.637]], "relaxed_in": "r²SCAN", "before_relaxation": {"source": "a calculated one from the Materials Project", "space_group": "Pnma", "cell": {"a": 7.007, "b": 3.793, "c": 5.317}, "sites": [["Zr", "4c", 0.1752, 0.25, 0.1246], ["Si", "4c", 0.0427, 0.25, 0.6369]]}}, "notes_on_the_results": {"notes": ["Another structure of this formula, a measured one (COD 1530135) in space group Cmcm, lies 1 meV per atom below the crystal, which counts as a tie, and has nearly the same volume.", "The relaxed crystal is itself among the listed phases, one from the Materials Project, and the Materials Project or the COD lists a sample in its space group.", "No lower state came from starting with parallel spins.", "It has no gap, as the valence and conduction bands overlap, by at least 0.65 eV."]}, "run_times": {"relaxation_and_ground_state": ["r²SCAN single point, 5 runs (8 atoms): from 5 s (224 k-points, light settings) to 20 s (224 k-points, spin-polarised, light settings) on 4 vCPUs, summing to 68 s.", "r²SCAN relaxation (8 atoms, 280 k-points, 6 steps): 16 s on 16 vCPUs (Intel Xeon).", "r²SCAN single point with band energies, 2 runs (8 atoms, 320 k-points): 12 s (bands at 282 k-points) and 16 s (bands at 852 k-points) on 16 vCPUs (AMD EPYC).", "r²SCAN single point with band energies, 2 runs (8 atoms, 320 k-points): 9 s (bands at 20 k-points) and 12 s (bands at 30 k-points) on 4 vCPUs (AMD EPYC).", "Together these used 18 vCPU-minutes."]}}